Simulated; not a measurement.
{"formula": "CoAlAm3S7", "space_group": "P6_3", "property": "plasma frequency and Fermi velocity", "method": {"name": "r²SCAN", "program": "The DFT code and BoltzTraP2 26.3.1", "known_error": "In our tests on 28 metals, its plasma frequencies missed the measured ones by 13% in the median and were mostly too high, most of all in the magnets Fe and FeSn, at 1.7 and 2.6 times the measured."}, "notes": ["BoltzTraP2 interpolated the bands from 374 irreducible k-points. The sums over the Fermi surface are at 300 K, without spin–orbit coupling. The plasma frequency is Drude's, unscreened. All electrons are taken to have one mean free path λ, which isn't calculated. Correlations that make electrons heavier are left out.", "In reality an actinide's 5f bands are much changed by spin–orbit coupling and by correlation, which are left out, so these figures are only a rough guide wherever those bands reach the Fermi level.", "These are the figures of the magnetic order that is given, and can change much with that order.", "The remaining notes are on the crystal's structure and ground state.", "Nearly all the compounds of Am from which the hull is built are copies of like elements' compounds, so a missing competing phase is likelier than usual.", "A partly filled 5f shell has several states in r²SCAN, and a calculation can end in one that is up to 0.1 eV per atom above the lowest, with another gap and another ranking of the magnetic orders. In our tests against measurement, r²SCAN bound trivalent americium too weakly, by about 0.8 eV for each Am atom, and tetravalent by 0.4. So it can make americium divalent where it really isn't.", "The ground state's moments on americium are the spins alone, without the orbital moments that spin–orbit coupling brings. In trivalent americium, the usual kind, the orbital moment cancels the spin, so americium may really have no moment.", "r²SCAN puts the filled 5f levels of americium too high and the empty ones too low, which can close a gap, and then makes its magnetic order unreliable.", "Without a U, r²SCAN can turn an insulating sulfide or selenide with moments into a metal, as r²SCAN did GaV₄S₈ in our tests, though most such metals had no gap in HSE06 either.", "r²SCAN can give a metal moments that are too large, or that the real one lacks, and can choose the wrong order."], "caution": "The crystal's structure or ground state is in some doubt; see the notes after the results.", "values": {"plasma_frequency_eV": 0.49, "rms_fermi_velocity_1e5_m_per_s": 0.55, "resistivity_times_mean_free_path_1e-16_ohm_m2": 126, "lowest_plasma_frequency_eV": 0.47, "highest_plasma_frequency_eV": 0.51, "resistivity_times_mean_free_path_along_best_axis_1e-16_ohm_m2": 105, "resistivity_times_mean_free_path_along_worst_axis_1e-16_ohm_m2": 140, "spin_polarisation_of_current_percent": 100}, "structure": {"cell": {"a": 9.771, "c": 6.213}, "sites": [["Co", "2a", 0, 0, 0], ["Al", "2b", "1/3", "2/3", 0.0806], ["Am", "6c", 0.1498, 0.379, 0.6534], ["S", "2b", "1/3", "2/3", 0.4386], ["S", "6c", 0.0878, 0.2081, 0.2581], ["S", "6c", 0.0928, 0.5725, 0.9375]], "relaxed_in": "r²SCAN", "starting_structure": "a guess, made by putting other elements into another crystal's structure, with its cell estimated from like compounds, by learned potentials and a fit to DFT's volumes"}, "ground_state": {"method": "r²SCAN", "program": "dft", "energy_above_hull_meV_per_atom": 28, "magnetic_order": "ferromagnetic"}, "notes_on_the_results": {"notes": ["The plasma frequency is 0.47 eV in the ab plane and 0.51 along c, with a root mean square of 0.49.", "The resistivity times λ is 140 × 10⁻¹⁶ Ω m² in the ab plane and 105 along c, with a harmonic mean of 126.", "The mean plasma frequency is 0.49 eV for the majority spin and 0.00 eV for the minority spin, which add in squares. In these sums the two spins have 0.63 and 0.00 states per eV and atom. With one relaxation time, the current's spin polarisation is 100%, in favour of the majority spin.", "The remaining notes are on the crystal's structure and ground state.", "The Co ions lie on a symmetry axis and, by a rough count from the net moment, may have their d level partly filled, and no run started from a Jahn–Teller distortion that alternates from ion to ion. So r²SCAN could have missed a gap that needs such a distortion, or an order of the orbitals or charges.", "Spin–orbit coupling takes the ground state's density of states at the Fermi level from 0.62 to 0.87 per eV per atom. So large a change may come from a sharp peak, and is then unreliable."]}, "run_times": {"this_property": ["r²SCAN single point with band energies, 11 runs (24 atoms, 288 k-points, spin-polarised): from 5.7 min (bands at 25 k-points) to 13 min (bands at 160 k-points) on 16 vCPUs (Intel Xeon), summing to 1.9 h.", "BoltzTraP2, band interpolation and Boltzmann transport, 4 runs (24 atoms, 16 bands): from 3 s (144 irreducible k-points) to 5 s (374 irreducible k-points) on 4 vCPUs (AMD EPYC), summing to 16 s.", "Together these used 30 vCPU-hours."]}}